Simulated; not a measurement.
{"film": "amorphous In–Zn oxide (In:Zn = 1:2)", "defect": "one added F", "series": "Added F atoms in amorphous In–Zn oxide (In:Zn = 1:2), from site to site", "method": "Plane-wave PAW DFT in our DFT code, at the one k-point (¼, ¼, ¼) and at the film's own fixed lattice. r²SCAN found the structures, with the middle of a smooth cutoff at 330 eV in the searches and then at 540 eV. HSE06, DD-PBE0 and HISS are single points at those structures, at 510 eV. DD-PBE0 has 1/ε∞ = 0.249 of exact exchange, by the film's calculated ε∞, and HISS is a double range-separated hybrid. An even number of electrons was relaxed without spin, and then tested for a lower magnetic state in r²SCAN, but not in the hybrids. \"HSE06, relaxed\" is no single point, but has each structure converged again in HSE06. At each charge DFT relaxed starting structures about the site. Where a first round of those gave a form of the wanted sort, with an even number of electrons, a learned potential proposed more. The lowest form of that sort was taken, which needn't be the lowest in the cell. Where hops were searched, it then settled, step by step, into any lower minimum that it reaches with its charge kept, either over less than 0.2 eV or, if that minimum is no hop away, by a way no higher than its lowest hop. The film wasn't annealed about it. Only the ion F⁻ was searched, between the film's atoms or in the place of an O that it pushes out. The first starts lay within about 3.5 Å of the chosen O, and were followed wherever they relaxed to. A formation energy has the Fermi level at the same method's conduction edge, counts F from ½F₂ at rest, and has Kumagai and Oba's correction for a charge's images. The edges are from a 2×2×2 mesh through Γ. Electrons that spread over more than a quarter of the atoms are the band's, and give no value. Atoms' charges and spins, lengths and harmonic wavenumbers are r²SCAN's, the last with all but the defect's own atoms held. A free energy adds the ideal gases, those atoms' modes and an O₂'s spin states, less the chosen O's three modes for each O of the film that those atoms include or replace, and no other change in the film's vibrations or edges. To see whether the glass itself had relaxed, each of r²SCAN's forms was undone and relaxed, which can miss a gain. A form one hop away wasn't, and may include one. It's the end of a hop that was recorded, and others may end lower. In, Ga and Zn count as bonded to O, F or N within 2.65, 2.35 and 2.5 Å, and to Cl within 0.35 more. Two anions are bonded within 2.1 Å, or 2.3 with Cl. A metal's count of O leaves out an added O₂. Its bond to O is broken or made if it passes that length by 0.15 Å on both sides. Coordinates are in Å from the middle of the defect's anions, or from the O that has most of a lone hole, as are a form's distances to the chosen site and to other forms. The film's change leaves out any atom that is added or taken out, with its bonds.", "film's_making": "The film is modelled by 7 cubic, periodic and stoichiometric cells of 156 atoms, with no surface and no hydrogen of their own. A learned potential cooled each from a melt, at 10 K/ps from 1,900 to 700 K, at no pressure. 1 more of this film's cells was dropped for beginning to crystallise. r²SCAN relaxed the cells to zero pressure, though a cube keeps a shear stress of about 1 GPa, and aged them: it put a vacancy (neutral, and +2) or a proton at each O, or a hydride beside each metal atom, relaxed, undid that and relaxed again, and kept any form that was over 0.04 eV lower with no O–O or metal–metal bond. A wider search can still find lower ones. A sputtered or ALD film isn't made so, and its structure may differ.", "known_errors": "At 30 sites of ten such defects in three compositions, r²SCAN's search was repeated with up to twice the starts and other random shakes. Of their 55 forms, 51 kept their energy within 0.05 eV. The other four differed by 0.3 to 0.5 eV (20 to 35% of r²SCAN's mean gap), two each way, so a search can miss a lower form. In cells four times as large, relaxed again in r²SCAN at the lower cutoff and with no new search, 55 formation energies moved by 0.13 eV, and 39 levels by 0.12 (root mean squares; both about 9% of that gap). Those of charged added O, of two holes and of two trapped electrons moved by up to 0.5. At the same structures, 16 r²SCAN levels differed in VASP by 0.04 eV, and 47 formation energies by 0.08 (root mean squares; 3 and 6% of that gap).", "lab_check": "No energy or level of this defect in an amorphous film was compared with a measurement, so those and their trends with composition are unchecked. In crystals, the enthalpies of making ZnF₂ and GaF₃ from their metals' oxides and F₂, with O₂ given off, were compared with measured ones, at 298 K and with r²SCAN's harmonic modes. HSE06's were 2.5% off (0.05 eV for each F; a root mean square), within our bar of 0.2 eV, r²SCAN's and DD-PBE0's 3%, and HISS's 6%. HSE06's gap of amorphous InGaZnO₄ is 21% under measured ones, and DD-PBE0's and HISS's are 8 to 9% over.", "cell": {"atoms": "In24 Zn48 O84", "side_Å": 12.44, "film's_density_g/cm³": 6.17}, "site": "cell 7, site 140, an O that was chosen at random, apart from its cell's others", "cell's_gap_eV": {"r²SCAN": 0.93, "HSE06": 2.03, "DD-PBE0": 2.71, "HISS": 2.93, "HSE06, relaxed": 2.07}, "calculated_static_permittivity_in_the_correction": 14.1, "charges": [{"charge": "−1", "starting_structures": "45", "it_is": "a fluoride ion", "its_anions": [{"atom": "F", "its_metals_(and_how_many_O_each_has)": "Zn at 1.97 Å (3 O), Zn at 2.05 Å (3 O), Zn at 2.40 Å (4 O)", "Bader_charge_e": -0.79}], "from_the_chosen_site_Å": 3.33, "film's_change": {"furthest_move": "O by 1.00 Å", "move_over_0.5_Å": "2 O and 1 Zn", "bonds_broken": "1 Zn–O", "bonds_made": "1 In–O and 1 Zn–O"}, "atoms_within_3.5_Å_xyz": "F 0.00 0.00 0.00; Zn 1.55 -0.37 -1.15; Zn 0.33 -1.54 1.32; Zn -2.31 0.13 -0.63; O 0.35 -0.04 2.59; O 0.14 -1.53 -2.12; O 0.87 2.66 0.36; In 1.64 1.41 1.82; O -2.65 0.01 1.36; O -1.72 1.06 -2.24; O 3.04 -0.03 0.85; Zn -0.35 -0.09 -3.22; O 1.62 -2.78 0.63; O 2.68 1.15 -1.53; O -1.17 -2.70 1.60; Zn -1.51 0.23 3.07; O -2.80 -1.77 -0.90", "its_own_atoms'_wavenumbers_cm⁻¹": [370, 283, 199], "formation_energy_eV": {"r²SCAN": -2.88, "HSE06": -2.83, "DD-PBE0": -3.14, "HISS": -3.55, "HSE06, relaxed": -2.84}, "of_which_the_images'_correction_in_r²SCAN_eV": 0.1, "to_add_for_a_free_energy_eV": {"against": "1 bar of F₂", "100 °C": 0.33}}], "note_on_the_runs": "A run of rough relaxations has up to four, with the time of all and the steps of the longest.", "run_times": ["rough r²SCAN relaxations of a search, in our DFT code, 13 runs (156 to 157 atoms): 63 to 730 s each on 4 vCPUs (AMD EPYC, Intel Xeon).", "relaxations with a learned potential, and not DFT (157 atoms): 6 s on one shared H100.", "r²SCAN relaxation and single point, in our DFT code (157 atoms): 597 s on 8 vCPUs (Intel Xeon).", "single points in HSE06, DD-PBE0, HISS, with the search for lower states, in our DFT code (157 atoms): 54 s on one H100.", "HSE06 relaxation and single point, in our DFT code (157 atoms): 24 s on one H100.", "r²SCAN force constants by finite differences, in our DFT code, 2 runs (156 to 157 atoms): 170 to 217 s each on 8 vCPUs (AMD EPYC).", "the molecule F₂ in each method, with its modes, in our DFT code (2 atoms): 186 s on 8 vCPUs (AMD EPYC).", "rough r²SCAN relaxations of a search, in our DFT code (156 atoms): 7 s on one H200.", "r²SCAN relaxation and single point, in our DFT code (156 atoms): 11 s on one H200.", "single points in HSE06, DD-PBE0, HISS, with the search for lower states, in our DFT code (156 atoms): 33 s on one H200.", "HSE06 relaxation and single point, in our DFT code (156 atoms): 19 s on one H200.", "single points in r²SCAN, HSE06, DD-PBE0, HISS, with the search for lower states, in our DFT code (156 atoms): 95 s on one H200.", "single points in HSE06, with the search for lower states, in our DFT code (156 atoms): 31 s on one H200."]}